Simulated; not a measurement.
{"title": "On α-AlF₃(01-12) with one added AlF₃ unit, one Al atom takes 3 SCH₃ in exchange for the surface's halide", "sort": "ligand exchange", "process": "A model of a step in thermal atomic layer etching. Materials and reagents are varied systematically, so this pair needn't be a known or workable etch.", "surface": "α-AlF₃(01-12) with one added AlF₃ unit. The reacting atom is the added Al. It starts with 5 F as neighbours, of which 1 F is terminal.", "notation": "Each energy is that of its equation's right side less the left, so it's negative where energy is released. What isn't in square brackets is a gas.", "series": [{"series": "On fluorides and fluorinated surfaces, a metal atom takes 3 SCH₃ in exchange for the surface's halide", "what_changes": "the surface", "here": "α-AlF₃(01-12) with one added AlF₃ unit"}, {"series": "On surfaces of AlF₃, a metal atom takes 3 SCH₃ in exchange for the surface's halide", "what_changes": "the face or the site", "here": "α-AlF₃(01-12) with one added AlF₃ unit"}, {"series": "On α-AlF₃(01-12) with one added AlF₃ unit, one Al atom takes 3 of an anionic ligand in exchange for the surface's halide", "what_changes": "the ligand", "here": "SCH₃"}, {"series": "On α-AlF₃(01-12) with one added AlF₃ unit, one Al atom takes one SCH₃ after another", "what_changes": "their number", "here": 3}, {"series": "On fluorides and fluorinated surfaces, a metal atom takes as many SCH₃ as its valence", "what_changes": "the surface", "here": "α-AlF₃(01-12) with one added AlF₃ unit"}], "method": {"slab": "The slab was cut from the crystal, at r²SCAN+rVV10's lattice, as a stoichiometric and nonpolar one whose ending the learned potential PET-MAD chose. Both its sides were relaxed in r²SCAN+rVV10 before its lowest atoms were held. One formula unit was then put on top, in the lowest place that the potential found, as a model of a rough surface. For this record DFT relaxed all but the 56 held atoms of the slab's 196 (Al₄₉F₁₄₇), in a periodic cell of 13.87 by 13.87 Å at 88° (1.92 nm²) that is 32.5 Å high.", "dft": "Plane-wave PAW DFT in our DFT code, with a cutoff of 570 eV (around which the plane waves fade out), the Γ point alone, Gaussian smearing of 0.02 eV and a dipole correction. Each gas is one molecule in a box, at the same cutoff. Structures were converged on r²SCAN+rVV10's own forces, to 0.03 eV/Å unless a doubt says otherwise, by our optimiser, in which a learned potential only chooses the next point. Each energy is then a single point with a search for lower electronic states, magnetic ones included. The values in HSE06-D3(BJ), rev-vdW-DF2, RPBE and ωB97M-V are such single points on r²SCAN+rVV10's structures, and not those methods' own minima or saddles. RPBE has no dispersion term, so can put a state that dispersion binds, as it does a large adsorbed molecule, far too high.", "search": "Each changed surface was searched with the potential PET-MAD-S 1.6, learned from r²SCAN without spin, with D3(BJ) added, in 432 to 480 relaxations from random starts, short hot dynamics, ligands placed anew and hops of anions. Only forms in which every ligand is whole and bonded to the reacting atom, and no other metal atom has moved by over 1.6 Å, were counted. Those counts include a deeper search, from new starts and with more moves of anions, for the surface with 2 SCH₃ on its Al atom and 2 F fewer, the surface with 3 SCH₃ on its Al atom and 3 F fewer and the surface without its Al atom and 3 F. The vacancy was also searched without the limit on moves, which gained 0.1 eV at most. Molecules' shapes and spins were searched with the learned potential OrbMol-v2. DFT relaxed the lowest one or few of each, and its own lowest is given. A lower form may exist.", "crystal": "The bulk crystal is AlF₃ in the space group R-3c, relaxed in r²SCAN+rVV10, with a 5×5×5 mesh of k-points."}, "known_errors": ["This sort missed our check against the temperatures at which chlorosilanes and TiCl₄ begin to etch fluoride powders, which tests only an order. Over 17 cases, the energy of an atom's whole removal from one flat face in r²SCAN+rVV10 put 28 of 38 like pairs (74%) in the measured order, where the mark was 75% and chance gives 50%. Those cases rest on seven slabs, and no other ligand or sort of surface was tested.", "A search with twice the effort and another seed led DFT to a form of one of the changed surfaces over 0.1 eV lower in 11 of 46 repeated cases (by up to 1.33 eV). Those repeats were made without any deeper search. On halides, slabs with 1.5 to 2.1 times the atoms changed 12 cases' energies by 0.076 eV on average (2.1% of their mean size), and by at most 0.22. VASP, on the same structures and where it found the same total moments, changed 26 cases' energies by 0.035 eV on average (1.3% of their mean size), and by at most 0.18. A finer k-mesh changed 24 cases' energies by 0.007 eV on average (0.2% of their mean size), and by at most 0.08.", "With two or more ligands on the atom, one search alone can miss a far lower form. ", "Molecules and crystals passed our check of the changes between like cases, against measured or tabulated enthalpies, which include the vibrations that these energies lack. r²SCAN+rVV10's mean errors, with their shares of the enthalpies' mean size, were 0.17 eV (5%) for 19 sublimations of halides, 0.10 eV (9%) for 13 gaseous dimers and adducts, 0.31 eV (33%) for 9 gas reactions that each exchange two to four F for Cl (half of it from InF₃ alone) and 0.33 eV (35%) for 4 reactions that form gaseous acetylacetonates. In the first two groups its values mostly lie above the enthalpies. On r²SCAN+rVV10's structures the four shares were 4, 8, 50 and 52% in HSE06-D3(BJ); 11, 10, 39 and 46% in rev-vdW-DF2; 43, 42, 41 and 53% in RPBE; 4, 5, 35 and 24% in ωB97M-V.", "Energies are electronic ones, extrapolated to no smearing, with no zero-point, thermal or entropy terms and no spin–orbit coupling. They hold for this slab and coverage, and the slab's size wasn't varied for this case.", "These are differences between minima. No barrier was calculated, nor any decomposition of the ligands, and each gas is the one written molecule, though some would condense or form larger ones."], "values": [{"quantity": "energy to take up the last ligand from its acid", "definition": "[the surface with 2 SCH₃ on its Al atom and 2 F fewer] + CH₃SH → [the surface with 3 SCH₃ on its Al atom and 3 F fewer] + HF", "eV": {"r²SCAN+rVV10": 0.89, "HSE06-D3(BJ)": 0.71, "rev-vdW-DF2": 0.82, "RPBE": 0.95, "ωB97M-V": 0.85}, "agreement": "The 4 methods with dispersion agree on the sign, and span 0.18 eV, or 20% of r²SCAN+rVV10's value. RPBE, without dispersion, has the same sign as r²SCAN+rVV10."}, {"quantity": "energy for the atom to leave with its ligands", "definition": "[the surface with 3 SCH₃ on its Al atom and 3 F fewer] → [the surface without its Al atom and 3 F] + Al(SCH₃)₃", "eV": {"r²SCAN+rVV10": 3.73, "HSE06-D3(BJ)": 3.67, "rev-vdW-DF2": 3.23, "RPBE": 1.47, "ωB97M-V": 3.65}, "agreement": "The 4 methods with dispersion agree on the sign, and span 0.50 eV, or 13% of r²SCAN+rVV10's value. RPBE, without dispersion, has the same sign as r²SCAN+rVV10."}, {"quantity": "energy for the atom to leave as its plain halide", "definition": "[the starting surface] → [the surface without its Al atom and 3 F] + AlF₃", "eV": {"r²SCAN+rVV10": 3.51, "HSE06-D3(BJ)": 3.19, "rev-vdW-DF2": 2.85, "RPBE": 1.82, "ωB97M-V": 3.32}, "agreement": "The 4 methods with dispersion agree on the sign, and span 0.66 eV, or 19% of r²SCAN+rVV10's value. RPBE, without dispersion, has the same sign as r²SCAN+rVV10."}, {"quantity": "energy of the whole removal from this site", "definition": "[the starting surface] + 3 CH₃SH → [the surface without its Al atom and 3 F] + Al(SCH₃)₃ + 3 HF", "eV": {"r²SCAN+rVV10": 5.78, "HSE06-D3(BJ)": 5.14, "rev-vdW-DF2": 5.06, "RPBE": 4.04, "ωB97M-V": 5.61}, "agreement": "The 4 methods with dispersion agree on the sign, and span 0.72 eV, or 12% of r²SCAN+rVV10's value. RPBE, without dispersion, has the same sign as r²SCAN+rVV10."}, {"quantity": "energy of the whole removal from the bulk crystal", "definition": "[one Al atom's share of the bulk crystal] + 3 CH₃SH → Al(SCH₃)₃ + 3 HF", "eV": {"r²SCAN+rVV10": 5.7, "HSE06-D3(BJ)": 5.09, "rev-vdW-DF2": 5.04, "RPBE": 4.04, "ωB97M-V": 5.55}, "agreement": "The 4 methods with dispersion agree on the sign, and span 0.66 eV, or 12% of r²SCAN+rVV10's value. RPBE, without dispersion, has the same sign as r²SCAN+rVV10."}], "states": {"about": "All of these are r²SCAN+rVV10's, unless a key names another method. An atom's number is its place in the cell, and a bonded neighbour is any atom within about 1.3 times the sum of the covalent radii. A slab's gap and edges are those of the whole thin slab at its k-points, surface states and underside included, so they aren't the material's own. Where a molecule has no bound empty level, its LUMO is a state of its box. The dipole is the whole cell's, and is positive where its positive end is on top. Numbers differ from state to state. Positions are those of the reacting atom, its ligands and their bonded neighbours, or of the atoms around a vacancy, with the vacuum along +z.", "each": [{"state": "the starting surface", "formula": "Al₄₉F₁₄₇", "bonded_neighbours_Å": {"Al193": "F195 1.63, F181 1.83, F196 1.84, F194 1.84, F183 1.85"}, "bonds_that_tie_it_to_the_surface_Å": {"Al193": [1.83, 1.84, 1.84, 1.85]}, "bader_charges_e": {"Al193": 2.64}, "gap_eV": {"r²SCAN+rVV10": 6.67, "HSE06-D3(BJ)": 8.11}, "band_edges_from_the_vacuum_eV": {"r²SCAN+rVV10": {"highest_filled": -9.94, "lowest_empty": -3.27}, "HSE06-D3(BJ)": {"highest_filled": -11.13, "lowest_empty": -3.02}}, "dipole_e_Å": 0.18, "positions_Å": "F181 3.50 0.83 16.38; F183 1.04 3.36 16.57; Al193 2.30 2.06 16.99; F194 1.07 0.82 16.41; F195 2.34 2.02 18.61; F196 3.59 3.25 16.41"}, {"state": "the surface with 2 SCH₃ on its Al atom and 2 F fewer", "formula": "Al₄₉C₂H₆S₂F₁₄₅", "other_starts_relaxed_by_dft_lie_higher_by_eV": [0.0, 0.12, 0.36], "bonded_neighbours_Å": {"Al192": "F182 1.64, F193 1.85, F194 1.88, S195 2.39, S200 2.39"}, "bonds_that_tie_it_to_the_surface_Å": {"Al192": [1.85, 1.88]}, "ligands'_bonds_to_metal_atoms_Å": ["SCH₃: S195–Al47 2.36, S195–Al192 2.39", "SCH₃: S200–Al45 2.34, S200–Al192 2.39"], "rise_from_its_starting_place_Å": 0.3, "bader_charges_e": {"Al192": 2.54, "S195": -0.84, "S200": -0.85, "sum over the ligands": -1.45}, "gap_eV": {"r²SCAN+rVV10": 4.59, "HSE06-D3(BJ)": 5.42}, "dipole_e_Å": 0.68}, {"state": "the surface with 3 SCH₃ on its Al atom and 3 F fewer", "formula": "Al₄₉C₃H₉S₃F₁₄₄", "other_starts_relaxed_by_dft_lie_higher_by_eV": [0.04, 0.04, 0.1], "bonded_neighbours_Å": {"Al191": "F181 1.87, F193 1.91, S204 2.18, S199 2.41, S194 2.41"}, "bonds_that_tie_it_to_the_surface_Å": {"Al191": [1.87, 1.91]}, "ligands'_bonds_to_metal_atoms_Å": ["SCH₃: S194–Al47 2.36, S194–Al191 2.41", "SCH₃: S199–Al45 2.34, S199–Al191 2.41", "SCH₃: S204–Al191 2.18"], "rise_from_its_starting_place_Å": 0.35, "bader_charges_e": {"Al191": 2.45, "S194": -0.84, "S199": -0.86, "S204": -0.8, "sum over the ligands": -2.22}, "gap_eV": {"r²SCAN+rVV10": 3.33, "HSE06-D3(BJ)": 4.16}, "band_edges_from_the_vacuum_eV": {"r²SCAN+rVV10": {"highest_filled": -6.04, "lowest_empty": -2.71}, "HSE06-D3(BJ)": {"highest_filled": -6.6, "lowest_empty": -2.45}}, "dipole_e_Å": 0.77, "positions_Å": "Al45 0.56 3.81 14.92; Al47 0.47 0.34 14.78; F181 3.75 0.90 16.40; Al191 2.70 2.13 17.33; F193 3.87 3.32 16.43; S194 1.17 0.28 17.03; C195 -0.35 0.53 17.99; H196 -0.96 1.34 17.59; H197 -0.91 -0.40 17.94; H198 -0.06 0.75 19.01; S199 0.90 3.72 17.23; C200 1.65 5.29 17.76; H201 0.86 6.04 17.85; H202 2.43 5.63 17.08; H203 2.09 5.12 18.74; S204 3.41 2.23 19.39; C205 5.21 2.04 19.09; H206 5.70 2.13 20.06; H207 5.43 1.05 18.69; H208 5.59 2.81 18.42"}, {"state": "CH₃SH", "formula": "CH₄S", "bonded_neighbours_Å": {"H1": "S2 1.34"}, "bader_charges_e": {"H1": -0.06, "S2": 0.02}}, {"state": "HF", "formula": "HF", "bonded_neighbours_Å": {"H1": "F2 0.92"}, "bader_charges_e": {"H1": 0.72, "F2": -0.72}}, {"state": "the surface without its Al atom and 3 F", "formula": "Al₄₈F₁₄₄", "bonded_neighbours_Å": {"F180": "Al35 1.66", "F192": "Al45 1.66", "Al45": "F192 1.66, F173 1.84, F169 1.84, F182 1.85, F174 1.86, F168 1.90", "Al34": "F150 1.73, F173 1.76, F149 1.76, F148 1.76, F152 1.76", "Al47": "F146 1.73, F65 1.75, F169 1.76, F145 1.76, F175 1.76", "F182": "Al16 1.76, Al45 1.85", "Al16": "F101 1.73, F102 1.75, F100 1.76, F182 1.76, F103 1.76"}, "gap_eV": {"r²SCAN+rVV10": 6.76, "HSE06-D3(BJ)": 8.2}, "dipole_e_Å": 0.0, "positions_Å": "Al16 -2.95 3.88 14.53; Al34 3.98 3.88 14.53; Al45 0.55 3.86 14.92; Al47 0.38 0.41 14.53; F180 3.59 0.81 16.50; F182 -1.21 4.09 14.41; F192 0.24 4.27 16.49"}, {"state": "Al(SCH₃)₃", "formula": "AlC₃H₉S₃", "other_starts_relaxed_by_dft_lie_higher_by_eV": [0.11], "bonded_neighbours_Å": {"Al1": "S2 2.17, S12 2.17, S7 2.17"}, "bader_charges_e": {"Al1": 2.28, "S2": -0.81, "S7": -0.81, "S12": -0.81}, "homo_lumo_gap_eV": {"r²SCAN+rVV10": 5.1, "HSE06-D3(BJ)": 5.61}, "positions_Å": "Al1 9.49 7.99 10.30; S2 10.50 7.75 8.40; C3 9.06 7.65 7.27; H4 9.46 7.49 6.27; H5 8.41 6.81 7.53; H6 8.49 8.57 7.29; S7 7.32 8.05 10.38; C8 7.06 8.27 12.18; H9 5.98 8.32 12.33; H10 7.46 7.43 12.74; H11 7.51 9.19 12.53; S12 10.64 8.19 12.13; C13 12.34 8.09 11.45; H14 13.02 8.14 12.30; H15 12.50 7.15 10.93; H16 12.54 8.92 10.78"}, {"state": "AlF₃", "formula": "AlF₃", "bonded_neighbours_Å": {"Al1": "F4 1.63, F3 1.63, F2 1.63"}, "bader_charges_e": {"Al1": 2.6, "F4": -0.87}}]}, "run_times": ["r²SCAN+rVV10 relaxation in our DFT code, with the learned potential PET-MAD choosing the steps, 11 runs (192 to 208 atoms): 95 to 556 s each on 16 vCPUs (AMD EPYC, Intel Xeon).", "r²SCAN+rVV10 single point in our DFT code, with a search for lower electronic states, 11 runs (192 to 208 atoms): 101 to 508 s each on 16 vCPUs (AMD EPYC, Intel Xeon, Intel Xeon 6975P-C).", "search for low forms with the learned potential PET-MAD and D3(BJ), 9 runs (192 to 208 atoms): 2,026 to 7,269 s each on 16 vCPUs (AMD EPYC, Intel Xeon).", "search for low forms with the learned potential PET-MAD and D3(BJ) (196 atoms): 4,768 s on 32 vCPUs (AMD EPYC).", "rev-vdW-DF2 single point in our DFT code, with a search for lower electronic states, 5 runs (192 to 208 atoms): 75 to 184 s each on 16 vCPUs (AMD EPYC, Intel Xeon).", "RPBE single point in our DFT code, with a search for lower electronic states, 5 runs (192 to 208 atoms): 62 to 108 s each on 16 vCPUs (AMD EPYC, Intel Xeon).", "HSE06-D3(BJ) single point in our DFT code, with a search for lower electronic states (196 atoms): 17 s on one H200.", "ωB97M-V single point in our DFT code, with a search for lower electronic states (196 atoms): 52 s on one H200.", "HSE06-D3(BJ) single point in our DFT code, with a search for lower electronic states, 4 runs (192 to 208 atoms): 418 to 1,112 s each on 16 vCPUs (AMD EPYC, Intel Xeon).", "a run of our DFT code that needed more memory, 2 runs (204 to 208 atoms): 999 to 1,230 s each on 16 vCPUs (Intel Xeon).", "ωB97M-V single point in our DFT code, with a search for lower electronic states, 2 runs (204 to 208 atoms): 57 to 59 s each on one H100.", "search for a molecule's low forms with the learned potential OrbMol-v2, 4 runs (2 to 16 atoms): 11 to 67 s each on 8 vCPUs (AMD EPYC).", "r²SCAN+rVV10 relaxation of a molecule in our DFT code, with the learned potential OrbMol-v2 choosing the steps, 5 runs (2 to 16 atoms): 12 to 89 s each on 16 vCPUs (AMD EPYC, Intel Xeon).", "r²SCAN+rVV10 single point of a molecule in our DFT code, with a search for lower electronic states, 4 runs (2 to 16 atoms): 29 to 91 s each on 8 vCPUs (AMD EPYC).", "rev-vdW-DF2 single point of a molecule in our DFT code, with a search for lower electronic states, 4 runs (2 to 16 atoms): 18 to 58 s each on 8 vCPUs (AMD EPYC).", "RPBE single point of a molecule in our DFT code, with a search for lower electronic states, 4 runs (2 to 16 atoms): 9 to 31 s each on 8 vCPUs (AMD EPYC).", "HSE06-D3(BJ) single point of a molecule in our DFT code, with a search for lower electronic states, 3 runs (2 to 6 atoms): 19 to 25 s each on 8 vCPUs (AMD EPYC).", "ωB97M-V single point of a molecule in our DFT code, with a search for lower electronic states, 3 runs (2 to 6 atoms): 63 to 85 s each on 8 vCPUs (AMD EPYC).", "ωB97M-V single point in our DFT code, with a search for lower electronic states, 2 runs (192 atoms): 1,727 to 2,219 s each on 16 vCPUs (AMD EPYC).", "a run of our DFT code that needed more memory (16 atoms): 75 s on 8 vCPUs (AMD EPYC).", "r²SCAN+rVV10 single point of a molecule in our DFT code, with a search for lower electronic states (16 atoms): 36 s on 16 vCPUs (AMD EPYC).", "HSE06-D3(BJ) single point of a molecule in our DFT code, with a search for lower electronic states (16 atoms): 36 s on 16 vCPUs (AMD EPYC).", "ωB97M-V single point of a molecule in our DFT code, with a search for lower electronic states (16 atoms): 154 s on 16 vCPUs (AMD EPYC).", "r²SCAN+rVV10 single point of the bulk crystal in our DFT code, with a search for lower electronic states (8 atoms): 4 s on 16 vCPUs (AMD EPYC).", "rev-vdW-DF2 single point of the bulk crystal in our DFT code, with a search for lower electronic states (8 atoms): 4 s on 16 vCPUs (AMD EPYC).", "RPBE single point of the bulk crystal in our DFT code, with a search for lower electronic states (8 atoms): 3 s on 16 vCPUs (AMD EPYC).", "HSE06-D3(BJ) single point of the bulk crystal in our DFT code, with a search for lower electronic states (8 atoms): 42 s on 16 vCPUs (AMD EPYC).", "ωB97M-V single point of the bulk crystal in our DFT code, with a search for lower electronic states (8 atoms): 23 s on one H200."]}